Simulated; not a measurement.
{"formula": "Ca2HfVO6", "space_group": "C2/m", "property": "refractive index and optical absorption", "method": {"name": "r²SCAN+U by independent particles, moved to HSE06's gap, without excitons, local fields, phonons or spin–orbit coupling", "program": "dft", "known_error": "We have no test on magnets, and in our tests on 54 other crystals with direct gaps over 1.2 eV, it missed the refractive index measured below the gap by 3% on average."}, "notes": ["The onsets share the error of HSE06's gap. In our tests on seven magnetic oxides of Ti or V, HSE06's gap was 0.9 to 2.2 eV wider than the measured one.", "The remaining notes are on the crystal's structure and ground state.", "r²SCAN+U can choose the wrong magnetic order, or give one to a crystal that really has none.", "A U can give moments to a compound with one d electron that really has none, as it does the metal SrVO₃, and VO₂, whose ions really pair."], "caution": "Some of these results are doubtful; see the notes after them.", "structure": {"cell": {"a": 9.426, "b": 5.572, "c": 5.546, "beta": 125.71}, "sites": [["Ca", "4i", 0.2487, 0, 0.7293], ["Hf", "2a", 0, 0, 0], ["V", "2d", 0, 0.5, 0.5], ["O", "4i", 0.2641, 0, 0.1687], ["O", "8j", 0.0533, 0.255, 0.3095]], "relaxed_in": "r²SCAN+U (U = 1 eV on V)", "starting_structure": "a calculated one from the Alexandria database"}, "values": {"refractive_index_at_long_wavelengths": 2.1, "electronic_permittivity": 4.41, "refractive_index_at_589_nm": 2.16, "refractive_index_at_589_nm_by_polarisation": {"at 16° from b": 2.12, "at 23° from c": 2.13, "at 53° from a": 2.23}, "birefringence_at_long_wavelengths": 0.093, "birefringence_at_589_nm": 0.11, "abbe_number": null, "onset_of_direct_absorption_at_1_per_μm_eV": 3.79, "onset_above_band_gap_eV": 1.17, "onset_of_direct_absorption_at_10_per_μm_eV": 4.45, "direct_absorption_at_589_nm_per_μm": 0, "efficiency_of_an_ideal_solar_cell_0.5_μm_thick_by_direct_absorption_percent": 3.5}, "ground_state": {"method": "r²SCAN+U", "program": "dft", "energy_above_hull_meV_per_atom": 40, "magnetic_order": "antiferromagnetic"}, "notes_on_the_results": {"notes": ["Every transition is moved up by 1.57 eV, which makes the least direct gap 2.63 eV, as in HSE06. That is also its band gap, to within 0.02 eV.", "The transition across r²SCAN+U's least direct gap is forbidden or nearly so: its Kane energy 2|p|²/m is under 0.01 eV. The first transition at that point whose mean Kane energy is 1 eV or more lies 1.64 eV higher.", "Direct absorption that is under 1 per μm, but can still matter in a thick piece, begins at the least direct gap of 2.63 eV.", "Some polarisation reaches 1 per μm at 2.80 eV, but from 3.29 to 3.76 eV none does, and only at 4.37 eV do they all. The first polarisation lies at 37° from a and the last at 44° from b, 86° apart. In between, the strongest absorption falls back to 0.18 per μm, at 3.48 eV.", "Up to 10 eV, the mean ε₂, smoothed by 0.1 eV, has peaks of 0.13 at 3.0 eV, 3.9 at 4.9 eV and 6.5 at 8.7 eV.", "The mean index rises by 0.0536 from 656 to 486 nm, for an Abbe number of 21.7, which doesn't count, since the crystal absorbs at or near those wavelengths.", "Sunlight (AM1.5G) offers 4.9 mA/cm² above the band gap of 2.62 eV, of which a film 500 nm thick on a mirror, with no reflection at its front, absorbs 1.7. With only the radiative loss of a perfect absorber with that gap, a film's efficiency would be 3.5%. That is as uncertain as the absorption near the edge.", "The shift exceeds the gap that it corrects, so the strength of the absorption near the edge is uncertain. Where that absorption is strong, the index is uncertain too, even at long wavelengths. In a magnet one shift for all transitions is crude, and those within an ion's own shell, which colour many such crystals, are missing.", "A weaker band lies below the main absorption, and the onset at 1 per μm may be either's."]}, "run_times": {"this_property": ["HSE06 single point with band energies (20 atoms, 32 k-points, bands at 1 k-point, spin-polarised): 79 s on 16 vCPUs (AMD EPYC).", "r²SCAN+U single point with independent-particle optics (20 atoms, 192 k-points, 190 bands, k·p interpolation between the k-points, spin-polarised): 2.9 min on 16 vCPUs (AMD EPYC).", "r²SCAN+U single point with independent-particle optics (20 atoms, 192 k-points, 1 k-point for the optics, 66 empty bands, spin-polarised): 1.9 min on 16 vCPUs (AMD EPYC).", "Together these used 98 vCPU-minutes."]}}